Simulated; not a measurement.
{"film": "amorphous InGaZnO₄ (cooled at 3 K/ps)", "defect": "one or two trapped holes", "series": "Trapped holes in amorphous InGaZnO₄ (cooled at 3 K/ps), from site to site", "method": "Plane-wave PAW DFT in our DFT code, at the one k-point (¼, ¼, ¼) and at the film's own fixed lattice. r²SCAN found the structures, with the middle of a smooth cutoff at 330 eV in the searches and then at 540 eV. HSE06, DD-PBE0 and HISS are single points at those structures, at 510 eV. DD-PBE0 has 1/ε∞ = 0.275 of exact exchange, by the film's calculated ε∞, and HISS is a double range-separated hybrid. An even number of electrons was relaxed without spin, and then tested for a lower magnetic state in r²SCAN, but not in the hybrids. \"HSE06, relaxed\" is no single point, but has each structure converged again in HSE06. At each charge DFT relaxed starting structures about the site. Where a first round of those gave a form of the wanted sort, with an even number of electrons, a learned potential proposed more. The lowest form of that sort was taken, which needn't be the lowest in the cell. Where hops were searched, it then settled, step by step, into any lower minimum that it reaches with its charge kept, either over less than 0.2 eV or, if that minimum is no hop away, by a way no higher than its lowest hop. The film wasn't annealed about it. No atom comes or goes, and charge 0 is the perfect film. At +2 two O are bonded, as a peroxide. The first starts lay within about 3.5 Å of the chosen O, and were followed wherever they relaxed to. At +1 one hole is trapped, within 4.2 Å of the chosen O, and may lie on other atoms. A single hole counts as trapped if two atoms have at least 0.45 of its spin in r²SCAN, by Hirshfeld's moments. r²SCAN tends to spread a hole, and to distort the film too little about it. It may find none where a hybrid would, and the hybrids' single points may bind one too weakly. That, or a missed form, would make the correlation energy U too low. So a hole was also relaxed in HSE06 directly, with the metals pushed back from one O near the defect, and the spin set there. It began from r²SCAN's lowest minimum, or from the form with no hole, and r²SCAN's starts may include its result. In \"HSE06, relaxed\", levels and comparisons between sites take the lower of the two forms, unless that hole went over 4.2 Å away. Where it's over 0.1 eV the lower, those comparisons leave out the other methods' values that involve this charge, as a film's means always do. They leave out those values in every method where HSE06's hole didn't stay at the defect, and r²SCAN's lies over 0.2 eV above one that spread or went elsewhere. A formation energy has the Fermi level at the same method's conduction edge and has Kumagai and Oba's correction for a charge's images. A level (q/q′) is the Fermi level at which those charges' lowest forms tie. Unless they say otherwise, levels are counted from the same method's conduction edge in the perfect cell, with its atoms at rest, so a positive one is in the band. The valence edge is that cell's highest filled level, and a level under it means that the holes would rather be in the band. Two charges' forms may lie at different places, and what is calculated from both then includes the energy of that move. The edges are from a 2×2×2 mesh through Γ. Electrons that spread over more than a quarter of the atoms are the band's, and give no value. Atoms' charges and spins, lengths and harmonic wavenumbers are r²SCAN's, the last with all but the defect's own atoms held. A free energy adds the ideal gases, those atoms' modes and an O₂'s spin states, less the chosen O's three modes for each O of the film that those atoms include or replace, and no other change in the film's vibrations or edges. To see whether the glass itself had relaxed, each of r²SCAN's forms was undone and relaxed, which can miss a gain. A form one hop away wasn't, and may include one. It's the end of a hop that was recorded, and others may end lower. In, Ga and Zn count as bonded to O, F or N within 2.65, 2.35 and 2.5 Å, and to Cl within 0.35 more. Two anions are bonded within 2.1 Å, or 2.3 with Cl. A metal's count of O leaves out an added O₂. Its bond to O is broken or made if it passes that length by 0.15 Å on both sides. Coordinates are in Å from the middle of the defect's anions, or from the O that has most of a lone hole, as are a form's distances to the chosen site and to other forms. The film's change leaves out any atom that is added or taken out, with its bonds.", "film's_making": "The film is modelled by 8 cubic, periodic and stoichiometric cells of 168 atoms, with no surface and no hydrogen of their own. A learned potential cooled each from a melt, at 3 K/ps from 1,900 to 700 K, at no pressure. r²SCAN relaxed the cells to zero pressure, though a cube keeps a shear stress of about 1 GPa, and aged them: it put a vacancy (neutral, and +2) or a proton at each O, or a hydride beside each metal atom, relaxed, undid that and relaxed again, and kept any form that was over 0.04 eV lower with no O–O or metal–metal bond. A wider search can still find lower ones. A sputtered or ALD film isn't made so, and its structure may differ.", "known_errors": "At 30 sites of ten such defects in three compositions, r²SCAN's search was repeated with up to twice the starts and other random shakes. Of their 55 forms, 51 kept their energy within 0.05 eV. The other four differed by 0.3 to 0.5 eV (20 to 35% of r²SCAN's mean gap), two each way, so a search can miss a lower form. In cells four times as large, relaxed again in r²SCAN at the lower cutoff and with no new search, 55 formation energies moved by 0.13 eV, and 39 levels by 0.12 (root mean squares; both about 9% of that gap). Those of charged added O, of two holes and of two trapped electrons moved by up to 0.5. One lone hole spread further there. At the same structures, 16 r²SCAN levels differed in VASP by 0.04 eV, and 47 formation energies by 0.08 (root mean squares; 3 and 6% of that gap). From each method's conduction edge, 27 two-electron levels of added O, and of N, F or Cl in an O's place, lay on average 0.60 eV higher in r²SCAN than in the RPA with G₀W₀'s edge, and 0.42 higher in HSE06 (20 and 14% of G₀W₀'s gap). DD-PBE0's and HISS's differed from the RPA's by 2 and 4% of it (root mean squares).", "lab_check": "No energy or level of this defect in an amorphous film was compared with a measurement, so those and their trends with composition are unchecked. We found no sound measured energy of a peroxide of In, Ga or Zn. In crystals, the enthalpies of making Li₂O₂, SrO₂ and BaO₂ from their metals' oxides and O₂ were compared with measured ones, at 298 K and with r²SCAN's harmonic modes. HSE06's were too high by 0.29 eV for each added O (a root mean square; 49% of their size), which misses our bar of 0.2 eV, DD-PBE0's by 49%, HISS's by 41% and r²SCAN's by 27%. HSE06's changes between metals were off by 17% of the measured changes, within our bar of 50%. In crystalline β-Ga₂O₃ a spin resonance is put down to a hole that traps itself on one O, though that is disputed. r²SCAN's search found none there, which is a miss. HSE06's direct relaxation was added after that, and so doesn't count, but traps one, with its level 0.14 eV (3% of the gap) over the valence edge. HSE06's gap of amorphous InGaZnO₄ is 21% under measured ones, and DD-PBE0's and HISS's are 8 to 9% over.", "cell": {"atoms": "In24 Ga24 Zn24 O96", "side_Å": 12.8, "film's_density_g/cm³": 5.88}, "site": "cell 8, site 135, an O that was chosen for having the largest share of its cell's highest filled level in r²SCAN", "that_O_in_the_perfect_film": {"its_metals_(and_how_many_O_each_has)": "Zn at 1.86 Å (4 O), In at 2.03 Å (5 O), In at 2.10 Å (6 O)", "Bader_charge_e": -1.26, "electron's_potential_energy_over_the_mean_at_O_eV": 0.71, "atoms_within_3.5_Å_of_it_xyz": "O 0.00 0.00 0.00; Zn -0.25 1.83 0.19; In -1.05 -1.71 -0.33; In 1.43 0.12 -1.54; O 0.94 -2.04 -1.43; O 2.84 0.37 0.07; O 1.21 2.33 -1.24; O -2.12 1.89 -0.65; O -0.02 -2.65 1.27; O -2.20 -0.19 -2.34; Zn -0.19 -1.52 2.89; O -3.08 -1.25 0.39; O 1.07 -0.15 3.17"}, "cell's_gap_eV": {"r²SCAN": 1.43, "HSE06": 2.55, "DD-PBE0": 3.5, "HISS": 3.5, "HSE06, relaxed": 2.6}, "calculated_static_permittivity_in_the_correction": 12.8, "charges": [{"charge": "+2", "starting_structures": "46, of which 3 shared their charge with a band, or had no bond to hold it", "it_is": "a peroxide ion", "bonds": ["O–O at 1.503 Å"], "its_anions": [{"atom": "O", "its_metals_(and_how_many_O_each_has)": "Ga at 2.00 Å (5 O), Zn at 2.18 Å (5 O)", "Bader_charge_e": -0.72}, {"atom": "O", "its_metals_(and_how_many_O_each_has)": "In at 2.14 Å (5 O), In at 2.32 Å (6 O)", "Bader_charge_e": -0.69}], "from_the_chosen_site_Å": 4.69, "film's_change": {"furthest_move": "O by 1.15 Å", "move_over_0.5_Å": "8 O, 1 Zn, 1 Ga and 1 In", "bonds_broken": "3 Zn–O", "bonds_made": "2 In–O, 1 Ga–O and 1 Zn–O"}, "atoms_within_3.5_Å_xyz": "O -0.53 0.52 -0.10; O 0.53 -0.52 0.10; In 1.38 0.41 1.82; Ga -1.26 0.33 -1.95; Zn 0.00 2.59 0.34; In -0.52 -2.54 -0.37; O 0.43 0.13 -2.64; O 1.93 1.94 0.54; O -1.66 -1.92 1.21; Zn -2.78 -0.64 0.36; O -2.14 -1.26 -1.50; O -0.01 2.00 2.42; In 2.23 -1.25 -1.95; O 0.94 -2.82 -1.82; O -2.13 1.92 -1.99", "its_own_atoms'_wavenumbers_cm⁻¹": [818, 525, 431, 346, 264, 199], "formation_energy_eV": {"r²SCAN": 2.47, "HSE06": 2.81, "DD-PBE0": 3.64, "HISS": 3.82, "HSE06, relaxed": 2.89}, "of_which_the_images'_correction_in_r²SCAN_eV": 0.37}, {"charge": "+1", "starting_structures": "11", "atoms_with_at_least_0.1_of_the_hole's_spin": [{"atom": "O", "its_metals_(and_how_many_O_each_has)": "Zn at 2.07 Å (4 O), In at 2.15 Å (6 O), In at 2.35 Å (6 O), In at 2.39 Å (6 O)", "Bader_charge_e": -1.08, "spin": 0.38}, {"atom": "O", "its_metals_(and_how_many_O_each_has)": "Zn at 1.86 Å (4 O), In at 2.08 Å (5 O), In at 2.15 Å (6 O)", "Bader_charge_e": -1.09, "spin": 0.33, "from_the_first_Å": 2.53}, {"atom": "O", "its_metals_(and_how_many_O_each_has)": "Ga at 1.85 Å (4 O), Zn at 2.11 Å (5 O), In at 2.18 Å (6 O), Zn at 2.21 Å (5 O)", "Bader_charge_e": -1.26, "spin": 0.1, "from_the_first_Å": 2.81}], "from_the_chosen_site_Å": 2.86, "film's_change": {"furthest_move": "Zn by 0.53 Å", "move_over_0.5_Å": "1 Zn", "bonds_broken": "1 Zn–O"}, "atoms_within_3.5_Å_xyz": "O 0.00 0.00 0.00; Zn 1.93 0.06 0.76; In -0.60 1.45 1.46; In 0.62 -0.14 -2.26; In -1.76 -1.56 -0.46; O 1.80 -1.75 0.33; O -0.35 -1.92 -1.94; O -2.21 1.72 0.01; O 0.27 3.03 0.39; O 1.86 1.27 2.17; O -2.92 -0.92 1.15; O -1.15 1.21 -2.84; O -1.00 -3.11 0.99; O 3.34 0.47 -0.62", "formation_energy_eV": {"r²SCAN": 1.51, "HSE06": 2.04, "DD-PBE0": 2.49, "HISS": 2.66, "HSE06, relaxed": 2.0}, "of_which_the_images'_correction_in_r²SCAN_eV": 0.11, "the_hole_as_it_relaxed_in_HSE06_directly,_with_that_method's_lengths_and_spins": {"atoms_with_at_least_0.1_of_the_hole's_spin": [{"atom": "O", "its_metals_(and_how_many_O_each_has)": "In at 2.17 Å (6 O), Zn at 2.34 Å (4 O), In at 2.36 Å (6 O), In at 2.38 Å (6 O)", "spin": 0.66}, {"atom": "O", "its_metals_(and_how_many_O_each_has)": "Zn at 1.86 Å (4 O), In at 2.07 Å (5 O), In at 2.15 Å (6 O)", "spin": 0.21, "from_the_first_Å": 2.39}, {"atom": "O", "its_metals_(and_how_many_O_each_has)": "Ga at 1.85 Å (4 O), Zn at 2.11 Å (5 O), In at 2.19 Å (6 O), Zn at 2.25 Å (5 O)", "spin": 0.1, "from_the_first_Å": 2.68}], "from_the_chosen_site_Å": 2.91, "from_the_other_charges'_forms_Å": {"+2": 1.8}, "film's_change": {"furthest_move": "O by 0.69 Å", "move_over_0.5_Å": "1 O and 1 Zn", "bonds_broken": "1 Zn–O"}, "formation_energy_eV": {"HSE06, relaxed": 2.01}}}], "between_the_charges'_forms_in_r²SCAN_Å": {"+2 and +1": 1.9}, "levels_from_the_conduction_edge_eV": {"(+2/0)": {"r²SCAN": -1.24, "HSE06": -1.4, "DD-PBE0": -1.82, "HISS": -1.91, "HSE06, relaxed": -1.44}, "(+2/+1)": {"r²SCAN": -0.97, "HSE06": -0.76, "DD-PBE0": -1.14, "HISS": -1.16, "HSE06, relaxed": -0.89}, "(+1/0)": {"r²SCAN": -1.51, "HSE06": -2.04, "DD-PBE0": -2.49, "HISS": -2.66, "HSE06, relaxed": -2.0}}, "those_levels_over_the_valence_edge_eV": {"(+2/0)": {"r²SCAN": 0.2, "HSE06": 1.15, "DD-PBE0": 1.68, "HISS": 1.59, "HSE06, relaxed": 1.15}, "(+2/+1)": {"r²SCAN": 0.47, "HSE06": 1.79, "DD-PBE0": 2.35, "HISS": 2.34, "HSE06, relaxed": 1.71}, "(+1/0)": {"r²SCAN": -0.07, "HSE06": 0.51, "DD-PBE0": 1.01, "HISS": 0.83, "HSE06, relaxed": 0.6}}, "correlation_energy_U,_the_second_electron's_level_less_the_first's_eV": {"r²SCAN": -0.54, "HSE06": -1.28, "DD-PBE0": -1.35, "HISS": -1.51, "HSE06, relaxed": -1.11}, "notes": ["In r²SCAN the level (+1/0) is under the valence edge, so that charge's holes would rather be in the band."], "note_on_the_runs": "A run of rough relaxations has up to four, with the time of all and the steps of the longest.", "run_times": ["rough r²SCAN relaxations of a search, in our DFT code, 31 runs (168 atoms): 75 to 1,731 s each on 4 vCPUs (AMD EPYC, Intel Xeon).", "relaxations with a learned potential, and not DFT (168 atoms): 8 s on one shared H100.", "r²SCAN relaxation and single point, in our DFT code, 5 runs (168 atoms): 138 to 598 s each on 8 vCPUs (AMD EPYC, Intel Xeon).", "single points in HSE06, DD-PBE0, HISS, with the search for lower states, in our DFT code, 2 runs (168 atoms): 41 to 126 s each on one H100.", "HSE06 relaxation and single point, in our DFT code, 3 runs (168 atoms): 24 to 71 s each on one H100.", "r²SCAN force constants by finite differences, in our DFT code, 2 runs (168 atoms): 369 to 971 s each on 8 vCPUs (Intel Xeon).", "rough r²SCAN relaxations of a search, in our DFT code (168 atoms): 69 s on 8 vCPUs (AMD EPYC).", "single points in HSE06, DD-PBE0, HISS, with the search for lower states, in our DFT code (168 atoms): 41 s on one H200.", "HSE06 relaxation and single point, in our DFT code (168 atoms): 24 s on one H200.", "single points in r²SCAN, HSE06, DD-PBE0, HISS, with the search for lower states, in our DFT code (168 atoms): 112 s on one H200.", "single points in HSE06, with the search for lower states, in our DFT code (168 atoms): 37 s on one H200."]}